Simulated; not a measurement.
{"formula": "Cu7Ag", "space_group": "C2/m", "property": "Bader charges", "method": {"name": "r²SCAN, with Bader's analysis of the density", "program": "our DFT code", "known_error": "In our tests on over 100 crystals, our DFT code's and VASP's mean charges of an element differed by 0.01 e in the median, and by about 0.3 e at most, in perchlorates, where our DFT code's match a calculation with all the electrons."}, "notes": ["A Bader charge is not an oxidation state: in a salt it's usually smaller, and in an alloy it also counts how the atoms share the space.", "Our own script averages the atoms' charges, and gives any maximum of the density on a bond between two like atoms of a non-metal or metalloid to those atoms.", "Electrons between the atoms, as in an electride, count as an atom's unless the density has a maximum there."], "values": {"mean_charges_e": {"Cu": 0.02, "Ag": -0.13}, "mean_basin_volumes_Å3": {"Cu": 11.8, "Ag": 15.2}}, "structure": {"cell": {"a": 10.991, "b": 2.618, "c": 8.626, "beta": 128.06}, "sites": [["Cu", "2a", 0, 0, 0], ["Cu", "4i", 0.131, 0, 0.3676], ["Cu", "4i", 0.2587, 0, 0.7651], ["Cu", "4i", 0.3751, 0, 0.1208], ["Ag", "2d", 0, 0.5, 0.5]], "relaxed_in": "r²SCAN", "starting_structure": "a calculated one from the Open Quantum Materials Database"}, "ground_state": {"method": "r²SCAN", "program": "our DFT code", "energy_above_hull_meV_per_atom": 58, "magnetic_order": "none"}, "notes_on_the_results": {"notes": ["The remaining notes are on the crystal's structure and ground state.", "Another structure of this formula, one from OQMD in space group Pmmm, lies 7 meV per atom below the crystal."]}, "run_times": {"this_property": ["Our DFT code, r²SCAN single point with Bader charges (8 atoms, 960 k-points): 22 s on 16 vCPUs (AMD EPYC)."]}}